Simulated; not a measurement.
{"formula": "Ca3Si2O7", "space_group": "Ima2", "property": "Raman spectrum", "method": {"name": "harmonic modes at Γ, from force constants, Born charges and Raman tensors by perturbation theory in r²SCAN, with Placzek's formula for a powder's areas at 532 nm and 300 K, off resonance", "program": "The DFT code, with our own scripts for the modes, their symmetries and their areas", "known_error": "In our tests on 40 insulators, half of 110 measured Raman lines were met within 1.4%, and nine in ten within 7%; the line of largest area was the one that is measured strongest in 8 of 10 crystals (whose spectra we took from memory), and no efficiency was set against a measured one."}, "notes": ["Strongest means of largest area. Widths aren't calculated, and a narrow line may stand taller.", "Only a few kinds of bond are examined in naming a mode's motion, so it may also stretch others.", "The remaining notes are on the crystal's structure and ground state.", "The gap in r²SCAN is typically 20 to 30% too narrow, by our tests."], "caution": "Some of these results are doubtful; see the notes after them.", "values": {"lines_allowed_by_symmetry": 141, "strongest_line_cm-1": 666, "strongest_line_percent_of_area": 12, "strongest_line_efficiency_1e-9_per_cm_per_sr": 11, "total_efficiency_1e-9_per_cm_per_sr": 91, "lines": [{"frequency_cm-1": 86, "symmetry": "B1", "area_percent_of_strongest": 10, "kinetic_energy_and_motion": "Ca 54%, O 36%"}, {"frequency_cm-1": 92, "symmetry": "B2", "area_percent_of_strongest": 1, "kinetic_energy_and_motion": "Ca 44%, O 43%"}, {"frequency_cm-1": 95, "symmetry": "A2", "area_percent_of_strongest": 2, "kinetic_energy_and_motion": "Ca 73%, O 23%"}, {"frequency_cm-1": 110, "symmetry": "A2", "area_percent_of_strongest": 1, "kinetic_energy_and_motion": "O 49%, Ca 32%, Si 18%"}, {"frequency_cm-1": 111, "symmetry": "B2", "area_percent_of_strongest": "<1", "kinetic_energy_and_motion": "O 52%, Ca 24%, Si 24%"}, {"frequency_cm-1": 115, "symmetry": "A1", "area_percent_of_strongest": 27, "kinetic_energy_and_motion": "Ca 47%, O 36%, Si 17%"}, {"frequency_cm-1": 117, "symmetry": "B1", "area_percent_of_strongest": 2, "kinetic_energy_and_motion": "Ca 68%, O 21%"}, {"frequency_cm-1": 126, "symmetry": "B1", "area_percent_of_strongest": 1, "kinetic_energy_and_motion": "O 41%, Ca 38%, Si 20%"}, {"frequency_cm-1": 127, "symmetry": "A1", "area_percent_of_strongest": 8, "kinetic_energy_and_motion": "Ca 41%, O 39%, Si 19%"}, {"frequency_cm-1": 128, "symmetry": "B2", "area_percent_of_strongest": 1, "kinetic_energy_and_motion": "Ca 53%, O 35%"}, {"frequency_cm-1": 129, "symmetry": "A2", "area_percent_of_strongest": "<1", "kinetic_energy_and_motion": "O 51%, Ca 29%, Si 20%"}, {"frequency_cm-1": 142, "symmetry": "B1", "area_percent_of_strongest": 3, "kinetic_energy_and_motion": "Ca 46%, O 45%"}, {"frequency_cm-1": 144, "symmetry": "B2", "area_percent_of_strongest": 1, "kinetic_energy_and_motion": "Ca 64%, O 26%"}, {"frequency_cm-1": 147, "symmetry": "A2", "area_percent_of_strongest": "<1", "kinetic_energy_and_motion": "Ca 52%, O 33%, Si 16%"}, {"frequency_cm-1": 150, "symmetry": "A1", "area_percent_of_strongest": 2, "kinetic_energy_and_motion": "Ca 60%, O 31%"}, {"frequency_cm-1": 153, "symmetry": "B2", "area_percent_of_strongest": 4, "kinetic_energy_and_motion": "Ca 68%, O 24%"}, {"frequency_cm-1": 154, "symmetry": "A1", "area_percent_of_strongest": 8, "kinetic_energy_and_motion": "O 56%, Ca 28%, Si 16%"}, {"frequency_cm-1": 161, "symmetry": "B1", "area_percent_of_strongest": 6, "kinetic_energy_and_motion": "Ca 62%, O 27%"}, {"frequency_cm-1": 162, "symmetry": "A2", "area_percent_of_strongest": "<1", "kinetic_energy_and_motion": "Ca 58%, O 39%"}, {"frequency_cm-1": 170, "symmetry": "B2", "area_percent_of_strongest": 8, "kinetic_energy_and_motion": "Ca 50%, O 42%"}, {"frequency_cm-1": 176, "symmetry": "B1", "area_percent_of_strongest": 2, "kinetic_energy_and_motion": "Ca 56%, O 38%"}, {"frequency_cm-1": 180, "symmetry": "A2", "area_percent_of_strongest": 1, "kinetic_energy_and_motion": "O 55%, Ca 28%, Si 17%"}, {"frequency_cm-1": 180, "symmetry": "B2", "area_percent_of_strongest": 6, "kinetic_energy_and_motion": "Ca 69%, O 24%"}, {"frequency_cm-1": 181, "symmetry": "B1", "area_percent_of_strongest": 2, "kinetic_energy_and_motion": "Ca 61%, O 29%"}, {"frequency_cm-1": 185, "symmetry": "A1", "area_percent_of_strongest": 5, "kinetic_energy_and_motion": "O 47%, Ca 39%"}, {"frequency_cm-1": 190, "symmetry": "B2", "area_percent_of_strongest": "<1", "kinetic_energy_and_motion": "Ca 78%, O 18%"}, {"frequency_cm-1": 193, "symmetry": "B1", "area_percent_of_strongest": 1, "kinetic_energy_and_motion": "Ca 61%, O 33%"}, {"frequency_cm-1": 198, "symmetry": "A1", "area_percent_of_strongest": 3, "kinetic_energy_and_motion": "Ca 58%, O 33%"}, {"frequency_cm-1": 199, "symmetry": "A2", "area_percent_of_strongest": 4, "kinetic_energy_and_motion": "O 46%, Ca 40%"}, {"frequency_cm-1": 201, "symmetry": "B1", "area_percent_of_strongest": "<1", "kinetic_energy_and_motion": "O 52%, Ca 28%, Si 20%"}, {"frequency_cm-1": 205, "symmetry": "B2", "area_percent_of_strongest": 2, "kinetic_energy_and_motion": "Ca 57%, O 32%"}, {"frequency_cm-1": 205, "symmetry": "A1", "area_percent_of_strongest": 5, "kinetic_energy_and_motion": "O 48%, Ca 39%"}, {"frequency_cm-1": 209, "symmetry": "B1", "area_percent_of_strongest": 1, "kinetic_energy_and_motion": "Ca 63%, O 35%"}, {"frequency_cm-1": 218, "symmetry": "A1", "area_percent_of_strongest": 2, "kinetic_energy_and_motion": "Ca 62%, O 30%"}, {"frequency_cm-1": 219, "symmetry": "A2", "area_percent_of_strongest": "<1", "kinetic_energy_and_motion": "Ca 66%, O 33%"}, {"frequency_cm-1": 223, "symmetry": "B2", "area_percent_of_strongest": "<1", "kinetic_energy_and_motion": "O 51%, Ca 42%"}, {"frequency_cm-1": 230, "symmetry": "A1", "area_percent_of_strongest": 3, "kinetic_energy_and_motion": "Ca 75%, O 21%"}, {"frequency_cm-1": 233, "symmetry": "B1", "area_percent_of_strongest": "<1", "kinetic_energy_and_motion": "Ca 61%, O 31%"}, {"frequency_cm-1": 241, "symmetry": "A2", "area_percent_of_strongest": 8, "kinetic_energy_and_motion": "O 58%, Ca 30%"}, {"frequency_cm-1": 241, "symmetry": "B2", "area_percent_of_strongest": 1, "kinetic_energy_and_motion": "Ca 50%, O 33%, Si 17%"}, {"frequency_cm-1": 244, "symmetry": "A1", "area_percent_of_strongest": 1, "kinetic_energy_and_motion": "O 50%, Ca 49%"}, {"frequency_cm-1": 244, "symmetry": "A2", "area_percent_of_strongest": "<1", "kinetic_energy_and_motion": "O 52%, Ca 40%"}, {"frequency_cm-1": 246, "symmetry": "B2", "area_percent_of_strongest": "<1", "kinetic_energy_and_motion": "Ca 48%, O 41%"}, {"frequency_cm-1": 252, "symmetry": "B1", "area_percent_of_strongest": "<1", "kinetic_energy_and_motion": "O 85%; turns SiO₄ groups"}, {"frequency_cm-1": 253, "symmetry": "A1", "area_percent_of_strongest": 8, "kinetic_energy_and_motion": "Ca 61%, O 33%"}, {"frequency_cm-1": 253, "symmetry": "B2", "area_percent_of_strongest": 3, "kinetic_energy_and_motion": "O 64%, Ca 21%"}, {"frequency_cm-1": 254, "symmetry": "A2", "area_percent_of_strongest": "<1", "kinetic_energy_and_motion": "O 58%, Ca 38%"}, {"frequency_cm-1": 256, "symmetry": "A2", "area_percent_of_strongest": "<1", "kinetic_energy_and_motion": "Ca 70%, O 27%"}, {"frequency_cm-1": 257, "symmetry": "A1", "area_percent_of_strongest": 2, "kinetic_energy_and_motion": "O 51%, Ca 45%"}, {"frequency_cm-1": 264, "symmetry": "A2", "area_percent_of_strongest": "<1", "kinetic_energy_and_motion": "Ca 53%, O 38%"}, {"frequency_cm-1": 269, "symmetry": "B1", "area_percent_of_strongest": 1, "kinetic_energy_and_motion": "Ca 43%, O 42%"}, {"frequency_cm-1": 272, "symmetry": "B2", "area_percent_of_strongest": 3, "kinetic_energy_and_motion": "Ca 45%, O 44%"}, {"frequency_cm-1": 273, "symmetry": "A1", "area_percent_of_strongest": 9, "kinetic_energy_and_motion": "Ca 57%, O 33%"}, {"frequency_cm-1": 278, "symmetry": "B1", "area_percent_of_strongest": "<1", "kinetic_energy_and_motion": "O 64%, Ca 29%"}, {"frequency_cm-1": 278, "symmetry": "A1", "area_percent_of_strongest": 3, "kinetic_energy_and_motion": "O 48%, Ca 37%"}, {"frequency_cm-1": 282, "symmetry": "A2", "area_percent_of_strongest": "<1", "kinetic_energy_and_motion": "O 55%, Ca 38%"}, {"frequency_cm-1": 283, "symmetry": "B2", "area_percent_of_strongest": 2, "kinetic_energy_and_motion": "O 64%, Ca 31%"}, {"frequency_cm-1": 284, "symmetry": "B1", "area_percent_of_strongest": 5, "kinetic_energy_and_motion": "O 61%, Ca 33%"}, {"frequency_cm-1": 298, "symmetry": "A2", "area_percent_of_strongest": "<1", "kinetic_energy_and_motion": "O 67%, Ca 26%"}, {"frequency_cm-1": 298, "symmetry": "A1", "area_percent_of_strongest": 22, "kinetic_energy_and_motion": "O 75%, Ca 20%"}, {"frequency_cm-1": 299, "symmetry": "B2", "area_percent_of_strongest": 5, "kinetic_energy_and_motion": "Ca 47%, O 43%"}, {"frequency_cm-1": 301, "symmetry": "B2", "area_percent_of_strongest": 2, "kinetic_energy_and_motion": "O 58%, Ca 33%"}, {"frequency_cm-1": 306, "symmetry": "B1", "area_percent_of_strongest": 5, "kinetic_energy_and_motion": "O 62%, Ca 34%"}, {"frequency_cm-1": 318, "symmetry": "A1", "area_percent_of_strongest": 1, "kinetic_energy_and_motion": "O 67%, Ca 29%"}, {"frequency_cm-1": 318, "symmetry": "B2", "area_percent_of_strongest": 2, "kinetic_energy_and_motion": "O 75%, Ca 18%"}, {"frequency_cm-1": 321, "symmetry": "A2", "area_percent_of_strongest": 3, "kinetic_energy_and_motion": "O 62%, Ca 29%"}, {"frequency_cm-1": 330, "symmetry": "A2", "area_percent_of_strongest": 13, "kinetic_energy_and_motion": "O 73%, Ca 22%"}, {"frequency_cm-1": 332, "symmetry": "B1", "area_percent_of_strongest": "<1", "kinetic_energy_and_motion": "O 78%; bends Si₃O₁₀ groups"}, {"frequency_cm-1": 337, "symmetry": "B1", "area_percent_of_strongest": "<1", "kinetic_energy_and_motion": "O 57%, Ca 21%, Si 21%"}, {"frequency_cm-1": 341, "symmetry": "A1", "area_percent_of_strongest": 2, "kinetic_energy_and_motion": "O 79%, Ca 15%; bends Si₃O₁₀ groups"}, {"frequency_cm-1": 345, "symmetry": "B2", "area_percent_of_strongest": 2, "kinetic_energy_and_motion": "O 60%, Si 26%; bends Si₃O₁₀ groups"}, {"frequency_cm-1": 350, "symmetry": "A1", "area_percent_of_strongest": 26, "kinetic_energy_and_motion": "Ca 45%, O 40%, Si 15%"}, {"frequency_cm-1": 352, "symmetry": "B1", "area_percent_of_strongest": 4, "kinetic_energy_and_motion": "O 67%, Ca 28%; bends Si₃O₁₀ groups"}, {"frequency_cm-1": 356, "symmetry": "A2", "area_percent_of_strongest": 6, "kinetic_energy_and_motion": "O 64%, Ca 31%"}, {"frequency_cm-1": 361, "symmetry": "B2", "area_percent_of_strongest": 6, "kinetic_energy_and_motion": "O 53%, Ca 39%"}, {"frequency_cm-1": 362, "symmetry": "A1", "area_percent_of_strongest": 13, "kinetic_energy_and_motion": "O 70%, Ca 21%; bends Si₃O₁₀ groups"}, {"frequency_cm-1": 374, "symmetry": "A2", "area_percent_of_strongest": 6, "kinetic_energy_and_motion": "O 71%; bends Si₃O₁₀ groups"}, {"frequency_cm-1": 389, "symmetry": "B2", "area_percent_of_strongest": 5, "kinetic_energy_and_motion": "O 69%, Ca 26%"}, {"frequency_cm-1": 391, "symmetry": "B1", "area_percent_of_strongest": 4, "kinetic_energy_and_motion": "O 80%, Ca 17%; bends Si₃O₁₀ groups"}, {"frequency_cm-1": 396, "symmetry": "B2", "area_percent_of_strongest": 20, "kinetic_energy_and_motion": "O 84%; bends Si₃O₁₀ groups"}, {"frequency_cm-1": 398, "symmetry": "B1", "area_percent_of_strongest": 7, "kinetic_energy_and_motion": "O 89%; bends Si₃O₁₀ groups"}, {"frequency_cm-1": 399, "symmetry": "A1", "area_percent_of_strongest": 4, "kinetic_energy_and_motion": "O 90%"}, {"frequency_cm-1": 412, "symmetry": "A2", "area_percent_of_strongest": 6, "kinetic_energy_and_motion": "O 95%; bends SiO₄ groups"}, {"frequency_cm-1": 413, "symmetry": "B2", "area_percent_of_strongest": "<1", "kinetic_energy_and_motion": "O 91%; bends SiO₄ groups"}, {"frequency_cm-1": 421, "symmetry": "B1", "area_percent_of_strongest": "<1", "kinetic_energy_and_motion": "O 91%; bends SiO₄ groups"}, {"frequency_cm-1": 423, "symmetry": "A2", "area_percent_of_strongest": 1, "kinetic_energy_and_motion": "O 84%; bends Si₃O₁₀ groups"}, {"frequency_cm-1": 430, "symmetry": "B1", "area_percent_of_strongest": 2, "kinetic_energy_and_motion": "O 70%, Si 23%; bends Si₃O₁₀ groups"}, {"frequency_cm-1": 430, "symmetry": "A1", "area_percent_of_strongest": 2, "kinetic_energy_and_motion": "O 90%; bends Si₃O₁₀ groups"}, {"frequency_cm-1": 435, "symmetry": "B2", "area_percent_of_strongest": 3, "kinetic_energy_and_motion": "O 70%, Si 25%; bends Si₃O₁₀ groups"}, {"frequency_cm-1": 470, "symmetry": "B1", "area_percent_of_strongest": "<1", "kinetic_energy_and_motion": "O 63%, Si 36%; bends Si₃O₁₀ groups"}, {"frequency_cm-1": 476, "symmetry": "A2", "area_percent_of_strongest": 4, "kinetic_energy_and_motion": "O 79%, Si 17%; bends Si₃O₁₀ groups"}, {"frequency_cm-1": 478, "symmetry": "B2", "area_percent_of_strongest": "<1", "kinetic_energy_and_motion": "O 64%, Si 34%; bends Si₃O₁₀ groups"}, {"frequency_cm-1": 480, "symmetry": "A1", "area_percent_of_strongest": 6, "kinetic_energy_and_motion": "O 87%; bends Si₃O₁₀ groups"}, {"frequency_cm-1": 495, "symmetry": "A2", "area_percent_of_strongest": "<1", "kinetic_energy_and_motion": "O 70%, Si 26%"}, {"frequency_cm-1": 507, "symmetry": "B1", "area_percent_of_strongest": 1, "kinetic_energy_and_motion": "O 76%, Si 23%; bends Si₃O₁₀ groups"}, {"frequency_cm-1": 507, "symmetry": "A1", "area_percent_of_strongest": 1, "kinetic_energy_and_motion": "O 76%, Si 23%; bends Si₃O₁₀ groups"}, {"frequency_cm-1": 510, "symmetry": "B2", "area_percent_of_strongest": "<1", "kinetic_energy_and_motion": "O 81%, Si 18%; bends Si₃O₁₀ groups"}, {"frequency_cm-1": 520, "symmetry": "A2", "area_percent_of_strongest": "<1", "kinetic_energy_and_motion": "O 87%; bends Si₃O₁₀ groups"}, {"frequency_cm-1": 525, "symmetry": "A1", "area_percent_of_strongest": 4, "kinetic_energy_and_motion": "O 78%, Si 19%; bends SiO₄ groups"}, {"frequency_cm-1": 528, "symmetry": "B2", "area_percent_of_strongest": "<1", "kinetic_energy_and_motion": "O 80%, Si 17%; bends SiO₄ groups"}, {"frequency_cm-1": 534, "symmetry": "B1", "area_percent_of_strongest": "<1", "kinetic_energy_and_motion": "O 81%, Si 16%"}, {"frequency_cm-1": 543, "symmetry": "A1", "area_percent_of_strongest": 13, "kinetic_energy_and_motion": "O 84%; bends Si₃O₁₀ groups"}, {"frequency_cm-1": 546, "symmetry": "A2", "area_percent_of_strongest": "<1", "kinetic_energy_and_motion": "O 80%, Si 16%"}, {"frequency_cm-1": 560, "symmetry": "B1", "area_percent_of_strongest": 3, "kinetic_energy_and_motion": "O 75%, Si 23%; bends Si₃O₁₀ groups"}, {"frequency_cm-1": 562, "symmetry": "A1", "area_percent_of_strongest": 9, "kinetic_energy_and_motion": "O 75%, Si 22%; bends SiO₄ groups"}, {"frequency_cm-1": 563, "symmetry": "B2", "area_percent_of_strongest": 1, "kinetic_energy_and_motion": "O 79%, Si 19%"}, {"frequency_cm-1": 569, "symmetry": "B2", "area_percent_of_strongest": "<1", "kinetic_energy_and_motion": "O 75%, Si 22%"}, {"frequency_cm-1": 576, "symmetry": "A1", "area_percent_of_strongest": 7, "kinetic_energy_and_motion": "O 78%, Si 20%; bends Si₃O₁₀ groups"}, {"frequency_cm-1": 586, "symmetry": "A2", "area_percent_of_strongest": 2, "kinetic_energy_and_motion": "O 83%; bends Si₃O₁₀ groups"}, {"frequency_cm-1": 666, "symmetry": "A1", "area_percent_of_strongest": 100, "kinetic_energy_and_motion": "O 60%, Si 39%; stretches Si–O symmetrically"}, {"frequency_cm-1": 676, "symmetry": "A2", "area_percent_of_strongest": 4, "kinetic_energy_and_motion": "O 63%, Si 36%; stretches Si–O symmetrically"}, {"frequency_cm-1": 706, "symmetry": "B1", "area_percent_of_strongest": "<1", "kinetic_energy_and_motion": "O 52%, Si 47%; stretches Si–O"}, {"frequency_cm-1": 708, "symmetry": "B2", "area_percent_of_strongest": "<1", "kinetic_energy_and_motion": "O 52%, Si 47%; stretches Si–O"}, {"frequency_cm-1": 821, "symmetry": "A1", "area_percent_of_strongest": 78, "kinetic_energy_and_motion": "O 93%; stretches Si–O"}, {"frequency_cm-1": 821, "symmetry": "B2", "area_percent_of_strongest": 9, "kinetic_energy_and_motion": "O 82%, Si 18%; stretches Si–O"}, {"frequency_cm-1": 826, "symmetry": "B1", "area_percent_of_strongest": 8, "kinetic_energy_and_motion": "O 79%, Si 21%; stretches Si–O"}, {"frequency_cm-1": 830, "symmetry": "B2", "area_percent_of_strongest": "<1", "kinetic_energy_and_motion": "O 92%; stretches Si–O"}, {"frequency_cm-1": 849, "symmetry": "A2", "area_percent_of_strongest": 2, "kinetic_energy_and_motion": "O 84%, Si 16%; stretches Si–O"}, {"frequency_cm-1": 851, "symmetry": "A1", "area_percent_of_strongest": 72, "kinetic_energy_and_motion": "O 81%, Si 19%; stretches Si–O"}, {"frequency_cm-1": 864, "symmetry": "A1", "area_percent_of_strongest": 19, "kinetic_energy_and_motion": "O 68%, Si 32%; stretches Si–O"}, {"frequency_cm-1": 880, "symmetry": "B2", "area_percent_of_strongest": "<1", "kinetic_energy_and_motion": "O 59%, Si 41%; stretches Si–O antisymmetrically"}, {"frequency_cm-1": 884, "symmetry": "A2", "area_percent_of_strongest": "<1", "kinetic_energy_and_motion": "O 57%, Si 43%; stretches Si–O antisymmetrically"}, {"frequency_cm-1": 888, "symmetry": "B1", "area_percent_of_strongest": 5, "kinetic_energy_and_motion": "O 69%, Si 31%; stretches Si–O antisymmetrically"}, {"frequency_cm-1": 896, "symmetry": "B2", "area_percent_of_strongest": 3, "kinetic_energy_and_motion": "O 79%, Si 20%; stretches Si–O antisymmetrically"}, {"frequency_cm-1": 898, "symmetry": "A1", "area_percent_of_strongest": 5, "kinetic_energy_and_motion": "O 85%; stretches Si–O"}, {"frequency_cm-1": 904, "symmetry": "A2", "area_percent_of_strongest": 1, "kinetic_energy_and_motion": "O 86%; stretches Si–O"}, {"frequency_cm-1": 914, "symmetry": "B1", "area_percent_of_strongest": 3, "kinetic_energy_and_motion": "O 66%, Si 33%; stretches Si–O antisymmetrically"}, {"frequency_cm-1": 921, "symmetry": "B1", "area_percent_of_strongest": 3, "kinetic_energy_and_motion": "O 57%, Si 42%; stretches Si–O antisymmetrically"}, {"frequency_cm-1": 928, "symmetry": "A1", "area_percent_of_strongest": 8, "kinetic_energy_and_motion": "O 54%, Si 46%; stretches Si–O antisymmetrically"}, {"frequency_cm-1": 931, "symmetry": "B2", "area_percent_of_strongest": 2, "kinetic_energy_and_motion": "O 54%, Si 46%; stretches Si–O antisymmetrically"}, {"frequency_cm-1": 944, "symmetry": "A1", "area_percent_of_strongest": 3, "kinetic_energy_and_motion": "O 59%, Si 41%; stretches Si–O antisymmetrically"}, {"frequency_cm-1": 947, "symmetry": "A2", "area_percent_of_strongest": "<1", "kinetic_energy_and_motion": "O 61%, Si 39%; stretches Si–O antisymmetrically"}, {"frequency_cm-1": 955, "symmetry": "B2", "area_percent_of_strongest": 2, "kinetic_energy_and_motion": "O 56%, Si 44%; stretches Si–O antisymmetrically"}, {"frequency_cm-1": 973, "symmetry": "A1", "area_percent_of_strongest": 11, "kinetic_energy_and_motion": "O 55%, Si 45%; stretches Si–O antisymmetrically"}, {"frequency_cm-1": 973, "symmetry": "B1", "area_percent_of_strongest": 4, "kinetic_energy_and_motion": "O 53%, Si 47%; stretches Si–O antisymmetrically"}, {"frequency_cm-1": 979, "symmetry": "B2", "area_percent_of_strongest": 6, "kinetic_energy_and_motion": "O 55%, Si 45%; stretches Si–O antisymmetrically"}, {"frequency_cm-1": 993, "symmetry": "A2", "area_percent_of_strongest": "<1", "kinetic_energy_and_motion": "O 54%, Si 45%; stretches Si–O antisymmetrically"}, {"frequency_cm-1": 995, "symmetry": "A1", "area_percent_of_strongest": 51, "kinetic_energy_and_motion": "O 62%, Si 38%; stretches Si–O"}, {"frequency_cm-1": 1015, "symmetry": "A2", "area_percent_of_strongest": 9, "kinetic_energy_and_motion": "O 60%, Si 40%; stretches Si–O"}, {"frequency_cm-1": 1041, "symmetry": "B2", "area_percent_of_strongest": "<1", "kinetic_energy_and_motion": "O 56%, Si 44%; stretches Si–O antisymmetrically"}, {"frequency_cm-1": 1046, "symmetry": "B1", "area_percent_of_strongest": "<1", "kinetic_energy_and_motion": "O 56%, Si 44%; stretches Si–O antisymmetrically"}], "optical_modes_by_where_symmetry_allows_them": {"Raman": "33A2", "Raman and infrared": "36A1 + 34B1 + 38B2"}, "mean_electronic_permittivity": 2.81}, "structure": {"cell": {"a": 21.97, "b": 5.084, "c": 11.436}, "sites": [["Ca", "4a", 0, 0, 0], ["Ca", "4b", 0.25, 0.0011, 0.2984], ["Ca", "8c", 0.1043, 0.5031, 0.23], ["Ca", "8c", 0.1682, 0.5032, 0.5231], ["Si", "4a", 0, 0, 0.2527], ["Si", "4b", 0.25, 0.5728, 0.1092], ["Si", "8c", 0.1004, 0.0588, 0.4204], ["O", "4b", 0.25, 0.2473, 0.6095], ["O", "4b", 0.25, 0.7078, 0.9779], ["O", "8c", 0.041, 0.1878, 0.3429], ["O", "8c", 0.0419, 0.6788, 0.6716], ["O", "8c", 0.0917, 0.1931, 0.5476], ["O", "8c", 0.0962, 0.7426, 0.4156], ["O", "8c", 0.1589, 0.1983, 0.3584], ["O", "8c", 0.1912, 0.7032, 0.176]], "relaxed_in": "r²SCAN", "starting_structure": "a measured one from the Crystallography Open Database"}, "ground_state": {"method": "r²SCAN", "program": "dft", "energy_above_hull_meV_per_atom": 1, "magnetic_order": "none"}, "notes_on_the_results": {"notes": ["The line at 821 cm⁻¹ is 78% as strong as the strongest, so the calculation's error could make them change places.", "In the vibration at 666 cm⁻¹, with the largest move of an atom taken as 0.1 Å, the first-order changes of length include −0.01 to +0.13 Å for Si–O (1.59 to 1.71 Å long, and changing most at 1.71) and −0.08 to +0.03 Å for Ca–O (2.22 to 2.63 Å long, and changing most at 2.22).", "For the three strongest lines, the sites with at least 15% of the kinetic energy are: O3 (30%), Si3 (27%) and O4 (17%) in the A1 line at 666 cm⁻¹; O2 (47%), O8 (24%) and O1 (21%) in the A1 line at 821 cm⁻¹; O6 (24%), O7 (23%) and O5 (20%) in the A1 line at 851 cm⁻¹. An element's sites are numbered in the structure's order.", "Polar modes are given at their transverse frequencies, with only the Raman area that is scattered within about 15 cm⁻¹ of those. Their longitudinal and oblique waves scatter at other frequencies, up to 1075 cm⁻¹, and are left out of the lines, the total and the shares.", "A separate calculation of its harmonic spectrum, by frozen waves, found no imaginary mode at its own wavevectors."]}, "run_times": {"this_property": ["r²SCAN DFPT Γ-point phonons, permittivity and Born charges with their ground state (48 atoms, 24 k-points, further k-points of its own for the field's response): 4.6 min on 16 vCPUs (AMD EPYC).", "r²SCAN DFPT Raman tensors and χ⁽²⁾ with their ground state (48 atoms, 9 k-points, 36-point k-mesh for the density and further k-points of its own for the field's response): 3.5 min on 16 vCPUs (AMD EPYC).", "Together these used 2.1 vCPU-hours."]}}